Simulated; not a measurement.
{"formula": "Cu3ZnFe4O12", "space_group": "Im-3", "property": "magnetocrystalline anisotropy and orbital moments", "method": {"name": "r²SCAN with spin–orbit coupling, by second variation with a local stand-in for r²SCAN's exchange–correlation kernel in the spins' response", "program": "dft", "known_error": "On 20 ferromagnetic metals in our tests, given their measured structures and orders, it had the measured easy direction for 15 and the anisotropy constant within a factor of two for 10, but another order can reverse its sign."}, "notes": ["These values belong to the calculated collinear order, which may well not be the real one, and another order would have others.", "The finest k-mesh has 1,728 points, with 114 empty bands and a smearing of 0.1 eV.", "In the calculated order, spins are opposed in half of the Fe–Fe pairs at 3.65 Å and in half at 5.17 Å. The real crystal's pattern can be another.", "The remaining notes are on the crystal's structure and ground state.", "r²SCAN+U can choose the wrong magnetic order, or give one to a crystal that really has none."], "caution": "The crystal's structure or ground state is in some doubt; see the notes after the results.", "structure": {"cell": {"a": 7.308}, "sites": [["Cu", "6b", 0, 0.5, 0.5], ["Zn", "2a", 0, 0, 0], ["Fe", "8c", 0.25, 0.25, 0.25], ["O", "24g", 0, 0.1684, 0.3107]], "relaxed_in": "r²SCAN+U (U = 3 eV on Cu and 2.5 eV on Fe)", "starting_structure": "a calculated one from the Alexandria database"}, "values": {"anisotropy_constant_MJ_per_m3": null}, "ground_state": {"method": "r²SCAN+U", "program": "dft", "energy_above_hull_meV_per_atom": 156, "magnetic_order": "ferrimagnetic"}, "notes_on_the_results": {"notes": ["None of the figures below is given as a value, since it is an oxide or a halide that comes out as a metal, which is often false and then spoils the anisotropy.", "Spin–orbit coupling is added to the collinear state by second variation. In r²SCAN the spin moments within atomic spheres are Fe 3.49 and −3.67; O 0.12 and 0.02 μB. This calculation leaves out the U, so its moments and gap differ from the ground state's. The net spin moment gives μ₀M = 0.50 T.", "The spins come out lying in the plane at right angles to [111]. Along [111] they cost 0.042 meV per magnetic atom more, so K = −0.139 MJ/m³, to within about 0.002 from the k-points and their smearing. The order has less symmetry than the crystal, and these directions are for one of its domains.", "Orbital moments within atomic spheres, in second variation, with the spins along [111] and then along [2 −1 −1], and positive where parallel to the atom's spin: Fe 0.014 and 0.012 μB.", "The remaining notes are on the crystal's structure and ground state.", "In its magnetic order, a distortion strains the crystal by up to 0.6% and shifts atoms by up to 0.05 Å, which is averaged out in the structure that is given.", "The crystal comes out as a metal with its U, which suits insulators: a U favours moments, and an order of charges or orbitals that would open a gap can be missed."]}, "run_times": {"this_property": ["r²SCAN single point with force-theorem magnetic anisotropy, 2 runs (20 atoms, 6×6×6 k-mesh, spin-polarised): 69 s and 2.2 min (12×12×12 k-mesh for the non-self-consistent bands) on 16 vCPUs.", "pymatgen, Ewald sums of magnetic dipoles: 1 s on 4 vCPUs (AMD EPYC).", "Together these used 53 vCPU-minutes."]}}